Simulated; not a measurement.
{"property": "capture of carriers at a defect's level", "host": "crystalline InGaZnO₄, with Ga and Zn ordered in rows", "formula": "InGaZnO4", "space_group": "P2/m", "defect": "an interstitial F", "symbol": "F_i", "level": "(+2/+1)", "series": ["Capture at the levels of F_i in crystalline InGaZnO₄, with Ga and Zn ordered in rows", "Capture at the (+2/+1) level of F_i in crystalline InGaZnO₄, with Ga and Zn ordered in rows, alone and with a neighbouring defect", "Capture at the (+2/+1) level of interstitials in crystalline InGaZnO₄, with Ga and Zn ordered in rows", "Capture at the (+2/+1) level of interstitial F, in several hosts"], "method": "Every value is calculated by DFT, and not measured, in our plane-wave PAW DFT code. Each is under its method's name: the screened hybrid HSE06; DD-r²SCAN, which is r²SCAN with a share of 1/ε∞ = 0.247 of unscreened exact exchange; the middle-range hybrid HISS; or plain r²SCAN, whose gap is too narrow. The cell has 168 sites, on r²SCAN's lattice, with one mean-value k-point and smooth cutoffs centred on 510 eV (HSE06 and HISS) and 570 eV (DD-r²SCAN and r²SCAN). Each charge's start came from a search of many sites, shapes and spins in r²SCAN and HSE06, on an earlier build. HSE06 relaxed those starts. To find two states that a downhill path joins, one charge's structure is then given the other charge and relaxed. Each method relaxed both states at those spins, and followed each along the line through the minima, with closed shells kept unpolarised. Lower electronic states were searched for at both minima's structures, and not at the other points. The points take a looser SCF tolerance than the default, which moved a test's energy by under 0.2 meV. Where the carrier leaves its orbital on the defect, the difference of the two curves is extended as a straight line. Levels have Kumagai and Oba's correction (Phys. Rev. B 89, 195205), and count from that method's own band edges. The ions beyond the cell are added, as a second vibration that a point charge displaces, to the relaxation energies, Huang–Rhys factors, light, barriers and cross-sections. Cross-sections follow Alkauskas, Yan and Van de Walle (Phys. Rev. B 90, 075202), on each method's anharmonic curves. All take HSE06's electron–phonon coupling with the bands within 26 meV of the edge, uncorrected for the cell's charge, and a point charge's Sommerfeld factor at HSE06's harmonic mean mass. That analysis is by our own code. There is no spin–orbit coupling, dispersion term, vibrational entropy or narrowing of the gap by vibrations.", "lab_check": {"result": "This kind missed most of the marks that were set before it was compared with measurements. Only its levels passed. The figures are HSE06's, mostly for Si, Ge and GaN, and no gate oxide or silicon nitride was checked.", "levels": "Passed in HSE06 and DD-r²SCAN, and missed in the other two. 55 of 57 were found, and missed by 0.13 eV on average (10% of the gap), and by up to 0.67. DD-r²SCAN's missed by 0.13, HISS's by 0.18 and r²SCAN's by 0.28. Differences within a host missed by 0.14 eV, which is 90% of their mean size, though those over 0.2 eV had the right sign in 93% of pairs. The only three in oxides (Ga₂O₃ and ZnO) were all about 0.4 eV too shallow (34 to 71% of their depth). HSE06's gaps of GaN and AlN are 8% too narrow, and the other hybrids' 5 to 16% too wide. Oxides' gaps may be further off.", "relaxation_energies": "Missed. 20 were too large by 0.17 eV on average (53% of the measured mean), as an offset and not a factor, and the other hybrids' were larger still. In GaN about 0.07 eV of that comes from how the measured ones are defined. Changes within a host were good to 28%, and those over 0.1 eV had the right sign in 96% of pairs. Ten phonon energies were 37% too low, largely as they leave out the ions beyond the cell.", "light": "Missed. All 16 energies were too low, by 0.45 eV on average (17%; DD-r²SCAN's missed by 12% and HISS's by 11%) and by up to 1.3 in ZnO, though changes over 0.2 eV within a host all had the right sign. Ten widths in GaN were within 11% on average, but their order was unreliable.", "cross_sections": "Missed badly. 30 of 44 got a value. The 16 that release under three times their relaxation energy were off by a median factor of 10, and by up to 10⁵. The other 14 were off by a median factor of about 6,000, and by up to 10¹⁰ or more, nearly all too low, as were all 7 at attractive centres.", "barriers": "Missed. The cross-sections' own had a value for only 11, which missed by 0.02 eV on average, or as much as their size. Of the 16 classical barriers on the curves, 8 were under 0.1 eV, and the rest were 0.12 to 2.3 eV. So a high barrier or a small cross-section here doesn't show that the real capture is slow."}, "known_error": "A random sample, of 69 levels of 25 defects, was repeated in HSE06 in a cell about twice as large, at one k-point. In gaps over 2 eV the levels moved by 0.3% of the gap on average, the relaxation energies by 1.5% of their mean and the barriers by 5% of theirs. In narrower gaps those were 1.3%, 7% and 27%, the last mostly in a few cases. Cross-sections typically moved under twofold, but at worst by over 10⁵ (in Ge). By the later, fuller set of those repeats, about one in nine distances between the minima, and one in seven Huang–Rhys factors, moved by 10% or more. Searching 26 crossings in all coordinates changed their barriers by about 20% of their mean, and lowered 5 by over 0.1 eV. In a small cell, VASP's HSE06 repeated 172 sums of the two relaxation energies to 0.3% of their mean in the wider gaps, and to 0.5% in the narrower. In one more it ended in another electronic state, and was 55% higher. A barrier that rests on an extended curve is rough. Searching 61 defects again, with three times the random moves, found a lower state at 7 of their 183 stable charges (4%).", "definitions": "Q is the mass-weighted distance along the straight line from the higher charge's minimum (x = 0) to the lower's (x = 1). A charge's relaxation energy is its energy at the other's structure above its own minimum. Its phonon energy is from the cell's curvature along Q about that minimum, and its Huang–Rhys factor counts the phonons in its relaxation. A barrier on the curves is the least classical energy at which the two states meet, with the carrier at its band's edge. Tunnelling or a crossing off the line can make a real activation energy far lower, and a repulsive centre's field adds to it. Marcus's is (released − λ)²/4λ, for the mean relaxation energy λ, where the two are within twofold. A capture is inverted if it releases more than the final charge's relaxation energy. Light's energies are vertical ones, between the level and that band's edge. They're given where they lie in the gap and both charges keep the carrier on the defect, and don't show that it glows. A width is at half height, for a Gaussian. It takes one vibration along the line for all those in the cell, and so is narrower than they would give wherever soft and stiff ones both take part. A cross-section is for direct capture by many phonons alone, into one final structure, and is the coefficient over √(3kT/m), with the density-of-states mass. It leaves out capture through excited or hydrogen-like states, other vibrations, Auger capture and light, so a real one can be far larger. The carrier is taken to be in its band, though many oxides trap holes by themselves. A host's atom between the sites, with an empty site beside it, has sometimes just swung aside by about 1 Å, with its bonds whole. A small v is a vacancy.", "notes_with_values_in_HSE06_unless_they_name_another_method": ["Some of these results are doubtful; see the notes after them."], "band_gap_eV": {"HSE06": 3.02, "DD-r²SCAN": 4.08, "HISS": 4.04, "r²SCAN": 1.79}, "level_above_valence_band_eV": {"HSE06": 0.09, "DD-r²SCAN": 0.66, "HISS": 0.53, "r²SCAN": -0.36}, "distance_between_the_minima_u½Å": {"HSE06": 3.45, "DD-r²SCAN": 3.73, "HISS": 3.89, "r²SCAN": 0.78}, "longest_move_of_an_atom_Å": {"HSE06": 0.22, "DD-r²SCAN": 0.28, "HISS": 0.3, "r²SCAN": 0.04}, "part_of_each_relaxation_energy_from_ions_beyond_the_cell_eV": 0.26, "states": [{"charge": 2, "net_spin_μB": 3, "structure_in_HSE06": "One F lies between the sites, with 1 Ga at 1.92 Å, 2 Zn at 1.99 to 2.00 Å and 3 O at 2.33 to 2.43 Å.", "relaxation_is_a_rough_one_from_an_extended_curve_in": "HSE06, DD-r²SCAN and HISS", "relaxation_energy_eV": {"HSE06": 0.85, "DD-r²SCAN": 1.09, "HISS": 1.24, "r²SCAN": 0.28}, "phonon_energy_meV": {"HSE06": 22, "DD-r²SCAN": 24, "HISS": 24, "r²SCAN": 17}, "Huang_Rhys_factor": {"HSE06": 30.0, "DD-r²SCAN": 39.0, "HISS": 44.0, "r²SCAN": 5.0}}, {"charge": 1, "net_spin_μB": 2, "structure_in_HSE06": "One F lies between the sites, with 2 Zn at 1.93 to 2.03 Å, 1 Ga at 1.95 Å and 3 O at 2.29 to 2.40 Å.", "relaxation_energy_eV": {"HSE06": 1.27, "DD-r²SCAN": 1.51, "HISS": 1.59, "r²SCAN": 0.29}, "phonon_energy_meV": {"HSE06": 30, "DD-r²SCAN": 30, "HISS": 30, "r²SCAN": 19}, "Huang_Rhys_factor": {"HSE06": 37.0, "DD-r²SCAN": 45.0, "HISS": 48.0, "r²SCAN": 5.2}}], "electron_capture": {"reaction": "F_i(+2) + e⁻ → F_i(+1)", "centre": "attractive", "energy_released_eV": {"HSE06": 2.93, "DD-r²SCAN": 3.42, "HISS": 3.52, "r²SCAN": 2.15}, "barrier_rests_on_an_extended_curve_in": "HSE06, DD-r²SCAN, HISS and r²SCAN", "barrier_on_the_curves_eV": {"r²SCAN": "over 2.5"}, "Marcus's_barrier_eV": {"HSE06": 0.83, "DD-r²SCAN": 0.86, "HISS": 0.78, "r²SCAN": "over 2.5"}, "emitted_light_eV": {"HSE06": 1.66, "DD-r²SCAN": 1.91, "HISS": 1.93}, "its_width_at_0_K_eV": {"DD-r²SCAN": 0.53, "HISS": 0.54}, "doubts_on_the_cross_section": "The coupling was taken at a minimum beyond the stretch over which the curves follow one orbital, so it may be another orbital's. An attractive centre often captures much faster through its hydrogen-like states.", "direct_multiphonon_cross_section_at_300_K_cm²": {"HSE06": 8.6e-21, "DD-r²SCAN": 1.3e-22, "HISS": 1.1e-22}, "its_range_among_the_hybrids_in_decades": 1.9, "in_HSE06": {"coupling_eV_per_u½Å": 0.0064, "coupling_taken_at": "F_i(+2)", "Sommerfeld_factor_at_300_K": 14.0, "coefficient_at_300_K_cm³_per_s": 2e-13, "cross_section_cm²": {"150 K": 2.1e-22, "450 K": 1.1e-19}, "its_activation_energy_near_300_K_eV": 0.16}}, "hole_capture": {"reaction": "F_i(+1) + h⁺ → F_i(+2)", "centre": "repulsive", "energy_released_eV": {"HSE06": 0.09, "DD-r²SCAN": 0.66, "HISS": 0.53, "r²SCAN": -0.36}, "barrier_rests_on_an_extended_curve_in": "DD-r²SCAN and r²SCAN", "barrier_on_the_curves_eV": {"DD-r²SCAN": 0.06}, "Marcus's_barrier_eV": {"HSE06": 0.22, "DD-r²SCAN": 0.08, "HISS": 0.14, "r²SCAN": 0.36}, "absorbed_light_that_frees_the_carrier_eV": {"HSE06": 1.36, "DD-r²SCAN": 2.17, "HISS": 2.11}, "no_cross_section": "No usable electron–phonon coupling was obtained."}, "agreement_between_methods": {"the_level_lies": {"in the gap's lower half": "HSE06, DD-r²SCAN and HISS", "outside the gap": "r²SCAN"}, "the_lower_barrier_on_the_curves_is": {"the hole's": "HSE06, DD-r²SCAN, HISS and r²SCAN"}, "the_electron's_capture_is": {"inverted": "HSE06, DD-r²SCAN, HISS and r²SCAN"}, "the_hole's_capture_is": {"not inverted": "HSE06, DD-r²SCAN, HISS and r²SCAN"}, "range_of_λ_among_the_hybrids_as_percent_of_its_mean": 28}, "atoms_in_HSE06": {"orbital_that_takes_the_carrier": "By Löwdin's projections at x = 0.5 and one k-point, which can make like atoms differ, it has 43% on O2 (mostly p) and 30% on O8 (mostly p), and 8% on the half of the atoms that is furthest from the defect.", "bonds_and_near_distances_that_change_most_Å_from_+2_to_+1": ["Zn1–O2 2.396 → 2.052", "O2–O8 2.35 → 2.64", "Zn1–O3 2.162 → 2.372", "Ga1–O2 2.083 → 1.918", "Ga2–O8 2.408 → 2.257", "Ga1–O1 2.121 → 2.222", "Ga2–O7 1.860 → 1.938"], "columns": "atom | place at x = 0, in Å from the defect's middle | move to x = 1, in Å | moments at x = 0 and 1, in μB | Bader charges likewise", "nearest_atoms": ["F1 | 0.00 0.00 0.00 | -0.01 0.13 -0.05 | 0.04 0.04 | -0.77 -0.77", "Ga1 | -1.65 -0.98 0.04 | 0.09 -0.05 -0.03 | 0.01 0.01 | 2.05 2.04", "Zn1 | 1.78 -0.88 -0.04 | -0.14 -0.17 -0.01 | 0.01 0.01 | 1.41 1.41", "Zn2 | 0.14 1.99 -0.04 | 0.01 0.07 -0.01 | 0.02 0.02 | 1.41 1.40", "O1 | -2.03 1.08 0.34 | 0.00 0.02 0.04 | 0.58 0.62 | -0.96 -0.94", "O2 | -0.09 -2.32 0.36 | 0.04 0.13 -0.16 | 0.52 0.00 | -1.01 -1.34", "O3 | 2.06 1.20 0.48 | -0.01 0.02 0.02 | 0.30 0.41 | -1.17 -1.09", "O4 | -1.64 -0.95 -1.89 | -0.02 0.03 -0.03 | 0.02 0.01 | -1.31 -1.32", "O5 | 1.65 -0.95 -2.02 | 0.01 0.01 -0.02 | 0.01 0.00 | -1.29 -1.30", "O6 | 0.00 1.92 -2.03 | 0.00 0.03 -0.02 | 0.01 0.01 | -1.29 -1.30", "Ga2 | -0.01 -4.06 -0.21 | 0.00 0.09 0.13 | 0.00 0.00 | 1.98 1.99", "O7 | 0.00 -3.85 -2.06 | 0.00 -0.02 0.05 | 0.01 0.00 | -1.33 -1.33", "O8 | -0.04 -3.80 2.19 | 0.02 -0.12 -0.01 | 0.37 0.00 | -1.11 -1.34", "O9 | -3.31 1.89 2.18 | -0.01 0.01 0.01 | 0.30 0.26 | -1.16 -1.19", "O10 | 3.29 1.91 2.33 | -0.01 0.00 -0.03 | 0.59 0.50 | -0.96 -1.03"]}, "curves_in_HSE06": {"columns": "x | Q in u½Å | the cell's energy in eV above its own minimum, of F_i(+2) | of F_i(+1). Brackets mark a point that the curve leaves out, as one charge's electrons are changing their state there or before it, and a dash one that wasn't obtained.", "points": ["-1.72 | -5.93 | (2.558) | –", "-1.30 | -4.49 | 1.422 | –", "-0.88 | -3.04 | 0.619 | (1.535)", "-0.45 | -1.56 | 0.156 | (1.143)", "0.00 | 0.00 | 0.000 | (1.005)", "0.25 | 0.86 | 0.044 | 0.646", "0.50 | 1.72 | 0.167 | 0.299", "0.75 | 2.59 | 0.339 | 0.078", "1.00 | 3.45 | (0.462) | 0.000", "1.34 | 4.62 | (0.634) | 0.159", "1.65 | 5.69 | (1.089) | 0.627", "1.95 | 6.72 | – | 1.432", "2.24 | 7.71 | – | 2.640"]}, "host_crystal": {"primitive_cell_Å": ["6.6346 0.0248 0.0275", "-1.6479 2.8543 0.0000", "1.6985 0.9806 8.6074"], "supercell_matrix": [[-2, -3, 1], [0, 3, -1], [-1, -3, -1]], "nearest_image_Å": 13.2, "means_over_directions_in_r²SCAN": {"optical_permittivity": 4.05, "static_permittivity": 11.9, "mean_longitudinal_optical_phonon_meV": 70}, "masses_of_one_band_and_valley_in_HSE06": {"electron": {"density_of_states": 0.25, "harmonic_mean": 0.25}, "hole": {"density_of_states": 2.1, "harmonic_mean": 1.7}}}, "notes_on_the_results": {"notes_with_values_in_HSE06_unless_they_name_another_method": ["This F_i(+1) lies 0.03 eV above the lowest that was found at that charge. The level between the two charges' lowest states is at 0.06 eV from the valence band's edge.", "The search for starts, in HSE06 or r²SCAN, met a state well under its own lowest F_i(+1), at this charge or another, in which the host had rearranged further or another defect had formed. That state wasn't taken as a start.", "In HSE06 the carrier changes its orbital on the defect between the minima. The curves keep to one orbital, so barriers beyond that change are less sure.", "In r²SCAN an atom ended over 0.25 Å from its start, so the values are for another structure than HSE06's.", "In r²SCAN the level lies outside the gap, so one of the two charges would give up its carrier to a band.", "In r²SCAN the carrier's orbital reaches across much of the cell, so its values may depend on the cell's size."]}, "run_times": ["HSE06 relaxation and search for lower electronic states in our DFT code, 2 runs (169 atoms): 27 to 34 s each on one H200.", "HSE06 relaxation and search for lower electronic states in our DFT code (169 atoms): 57 s on one H100.", "HSE06 in our DFT code: both charges' relaxations, the points of both curves, and the searches for lower electronic states (169 atoms): 275 s on one H200.", "HSE06 relaxation of the perfect supercell, and band edges in the primitive cell, in our DFT code (168 atoms): 20 s on one H200.", "HSE06 electron–phonon couplings with the band edges in our DFT code (169 atoms): 100 s on one H200.", "DD-r²SCAN in our DFT code: both charges' relaxations, the points of both curves, and the searches for lower electronic states (169 atoms): 418 s on one H200.", "DD-r²SCAN relaxation of the perfect supercell, and band edges in the primitive cell, in our DFT code (168 atoms): 20 s on one H200.", "HISS in our DFT code: both charges' relaxations, the points of both curves, and the searches for lower electronic states (169 atoms): 381 s on one H200.", "HISS relaxation of the perfect supercell, and band edges in the primitive cell, in our DFT code (168 atoms): 41 s on one H200.", "r²SCAN in our DFT code: both charges' relaxations, the points of both curves, and the searches for lower electronic states (169 atoms): 1,248 s on 32 vCPUs (AMD EPYC).", "r²SCAN relaxation of the perfect supercell, and band edges in the primitive cell, in our DFT code (168 atoms): 36 s on 32 vCPUs (AMD EPYC)."]}